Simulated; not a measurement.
{"formula": "MgCuAl4", "space_group": "Cmcm", "property": "vacancy", "of": {"defect": "Cu vacancy", "charge": 0}, "method": {"name": "r²SCAN supercell, relaxed in a fixed cell", "program": "dft", "known_error": "In 25 pure metals the vacancy's energy was 0.3 eV from the measured one on average and up to 1.1 eV off; no alloy or metallic compound was checked, and of magnetic compounds only two oxides, whose O vacancies were 0.3 and 0.9 eV too high."}, "notes": ["It is in a supercell of 48 atoms that repeats every 9.3 Å.", "In the compound the chemical potential of Cu is at most its element's, and wherever it is lower, the vacancy costs less by as much."], "structure": {"cell": {"a": 3.906, "b": 14.506, "c": 7.078}, "sites": [["Mg", "4c", 0, 0.3765, 0.25], ["Cu", "4c", 0, 0.7392, 0.25], ["Al", "4a", 0, 0, 0], ["Al", "4c", 0, 0.5705, 0.25], ["Al", "8f", 0, 0.184, 0.0576]], "relaxed_in": "r²SCAN", "starting_structure": "a calculated one from the Alexandria database"}, "values": {"formation_energy_with_its_atom_put_in_its_element_eV": 1.06, "the_same_with_no_atom_moved_eV": 1.23, "element_as": "fcc Cu (space group Fm-3m)", "change_of_net_moment_muB": 0.0}, "ground_state": {"method": "r²SCAN", "program": "dft", "energy_above_hull_meV_per_atom": 49, "magnetic_order": "none"}, "notes_on_the_results": {"notes": ["Relaxing moves the nearest atoms: 7 Al by 0.03 to 0.19 Å inwards; 2 Mg by under 0.01 Å.", "A learned potential (PET-OMat) gave DFT its first guess, and found no other low minimum by pushing the atoms around this vacancy.", "The remaining notes are on the crystal's structure and ground state.", "The crystal's relaxation began in space group P2_1/m with 12 atoms in the primitive cell, and ended within 0.03 Å of the higher symmetry of space group Cmcm."]}, "run_times": {"this_property": ["The learned potential PET-OMat, relaxations of a supercell with a vacancy (47 atoms, 1 defect position): 36 s on 16 vCPUs (AMD EPYC).", "r²SCAN relaxation in a fixed cell, 2 runs (24 k-points, 4 steps): 18 s (48 atoms) and 21 s (47 atoms) on 16 vCPUs (AMD EPYC).", "r²SCAN single point, 5 runs: from 18 s (12 atoms, 720 k-points) to 2.2 min (47 atoms, 180 k-points) on 16 vCPUs, summing to 4.4 min.", "r²SCAN single point (12 atoms, 96 k-points): 10 s on 4 vCPUs (Intel Xeon).", "Together these used 92 vCPU-minutes.", "Its runs, timed or not, include those on the perfect crystal, but not any shared ones behind its element's energy."]}}